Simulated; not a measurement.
{"formula": "Rb2CaBe2S4", "space_group": "C2/m", "property": "spin–orbit splittings at the band edges", "method": {"name": "r²SCAN with spin–orbit coupling", "program": "dft", "known_error": "In our tests on 11 semiconductors with no atom heavier than tellurium, r²SCAN's split-off energies were typically 5% under the measured ones (in Carrier and Wei, arXiv:cond-mat/0403409), while its gaps are usually too narrow, and its spin splittings have had only one test against measurement (Sakano et al., arXiv:1205.3005)."}, "notes": ["The bands, and so the gap, were made self-consistent with spin–orbit coupling, with no atom moved.", "The crystal has an inversion, which with time reversal keeps every level twofold, so no band's spins are split.", "Coordinates of k are in the reciprocal axes of the conventional cell.", "The remaining notes are on the crystal's structure and ground state.", "The gap in r²SCAN is typically 20 to 30% too narrow, by our tests."], "values": {"r²SCAN_gap_without_the_coupling_eV": 3.37, "r²SCAN_gap_with_the_coupling_eV": 3.37, "valence_top_at": "near k = (0.94, 0, −0.43)", "conduction_bottom_at": "zone-boundary point k = (1, 0, 0)", "valence_spin_splitting_meV": 0, "valence_spin_splitting_coefficient_α_eV_Å": 0, "conduction_spin_splitting_meV": 0, "conduction_spin_splitting_coefficient_α_eV_Å": 0}, "structure": {"cell": {"a": 14.793, "b": 3.814, "c": 7.778, "beta": 110.47}, "sites": [["Rb", "4i", 0.129, 0, 0.5375], ["Ca", "2a", 0, 0, 0], ["Be", "4i", 0.3246, 0, 0.0341], ["S", "4i", 0.2079, 0, 0.1382], ["S", "4i", 0.4625, 0, 0.2215]], "relaxed_in": "r²SCAN", "starting_structure": "a calculated one from the Alexandria database"}, "ground_state": {"method": "r²SCAN", "program": "dft", "energy_above_hull_meV_per_atom": 43, "magnetic_order": "none"}, "notes_on_the_results": {"notes": ["Without the coupling, neither edge is a threefold level that lies clear of the other bands, so no split-off energy is given."]}, "run_times": {"this_property": ["r²SCAN+SOC single point with band energies (9 atoms, 48 k-points, with a search for the band edges over many further k-points): 14 s on 16 vCPUs (Intel Xeon)."]}}